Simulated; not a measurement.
{"formula": "Zn2OSe", "space_group": "I-42d", "property": "phonon spectrum", "method": {"name": "harmonic phonons by finite displacements in r²SCAN", "program": "The DFT code for the forces and phonopy 4.13 for the interpolation, with our own scripts for the force constants and sums", "known_error": "In our tests of r²SCAN on insulators without moments, the highest optical frequency at Γ, without any longitudinal shift, was typically 1.3% from the measured one (91 crystals) and the entropy at 298 K 1.2% (62), with nine in ten within about 6 and 4%, but one soft polar mode was 30% too low."}, "notes": ["The force constants are from frozen waves at 4 distinct wavevectors, on a superlattice that is at least 10 Å across.", "The LO–TO splitting is from Born charges and ε∞ found by perturbation theory with r²SCAN.", "The optical frequencies at Γ are without the shift of the longitudinal modes.", "The sums over the modes are given whether or not the crystal survives to each temperature, and leave out anharmonicity and thermal expansion.", "An instability between the calculated wavevectors could be missed, as could a weak one to a uniform strain.", "The Debye temperature is that of a Debye spectrum with the same mean frequency, and can lie far from the usual one, which rests on the sound waves.", "The dispersion's lines are in the reciprocal axes of the conventional cell, and run from Γ up to the wave that doubles the primitive cell. A point with * is interpolated, which is least sure for the lowest branches, and can make a real mode imaginary. At ζ = 0 the longitudinal modes have their shift for that direction.", "Wavevectors q are in the reciprocal axes of the conventional cell.", "The remaining notes are on the crystal's structure and ground state.", "The gap of an oxide of Zn, Cd, In or tetravalent Sn in r²SCAN is often half the real one."], "structure": {"cell": {"a": 5.092, "c": 10.129}, "sites": [["Zn", "8d", 0.176, 0.25, 0.125], ["O", "4a", 0, 0, 0], ["Se", "4b", 0, 0, 0.5]], "relaxed_in": "r²SCAN", "starting_structure": "a calculated one from the Alexandria database"}, "values": {"has_imaginary_modes": false, "highest_frequency_cm-1": 497, "optical_frequencies_at_gamma_cm-1": [86, 86, 120, 130, 130, 130, 190, 192, 204, 205, 205, 224, 224, 226, 255, 404, 404, 423, 433, 433, 457], "highest_longitudinal_frequency_at_gamma_cm-1": 497, "frequencies_at_zone_boundary_cm-1": {"q = (1/2, 1/2, 0)": [61, 61, 69, 69, 86, 86, 122, 122, 180, 180, 200, 200, 212, 212, 221, 221, 235, 235, 414, 414, 427, 427, 447, 447], "q = (1/2, 0, 1/2)": [64, 73, 86, 87, 101, 105, 125, 138, 161, 161, 173, 201, 206, 211, 218, 226, 241, 247, 419, 421, 431, 436, 458, 479], "q = (0, 0, 1)": [65, 65, 82, 82, 96, 96, 120, 120, 153, 153, 201, 201, 222, 222, 224, 224, 234, 234, 416, 416, 421, 421, 474, 474]}, "dispersion_cm-1": {"(ζ, 0, 0)": {"ζ = 0": [0, 0, 0, 86, 86, 120, 130, 130, 130, 190, 192, 204, 205, 223, 223, 227, 237, 255, 404, 423, 429, 433, 457, 484], "ζ = 1/4*": [41, 47, 71, 88, 90, 114, 121, 122, 136, 182, 193, 200, 208, 220, 223, 224, 241, 248, 410, 421, 432, 440, 454, 482], "ζ = 1/2*": [63, 75, 77, 90, 100, 112, 123, 136, 145, 166, 185, 201, 207, 211, 216, 227, 239, 246, 418, 419, 433, 448, 453, 475], "ζ = 3/4*": [69, 75, 80, 89, 90, 104, 118, 128, 158, 163, 197, 202, 206, 214, 214, 227, 235, 244, 417, 419, 426, 433, 467, 471], "ζ = 1": [65, 65, 82, 82, 96, 96, 120, 120, 153, 153, 201, 201, 222, 222, 224, 224, 234, 234, 416, 416, 421, 421, 474, 474]}, "(ζ, ζ, 0)": {"ζ = 0": [0, 0, 0, 86, 86, 120, 130, 130, 130, 190, 192, 204, 205, 223, 223, 227, 237, 255, 404, 423, 429, 433, 457, 484], "ζ = 1/8*": [24, 37, 54, 85, 91, 116, 122, 128, 132, 188, 193, 203, 205, 223, 224, 225, 237, 252, 408, 421, 434, 434, 457, 481], "ζ = 1/4*": [43, 70, 75, 88, 94, 106, 121, 124, 128, 183, 199, 204, 205, 221, 223, 223, 235, 245, 413, 420, 431, 439, 455, 467], "ζ = 3/8*": [58, 67, 76, 80, 87, 93, 113, 128, 153, 188, 201, 202, 211, 214, 219, 224, 233, 240, 414, 417, 426, 439, 448, 452], "ζ = 1/2": [61, 61, 69, 69, 86, 86, 122, 122, 180, 180, 200, 200, 212, 212, 221, 221, 235, 235, 414, 414, 427, 427, 447, 447]}, "(0, 0, ζ)": {"ζ = 0": [0, 0, 0, 86, 86, 120, 130, 130, 130, 190, 192, 205, 205, 223, 223, 227, 229, 255, 404, 404, 433, 433, 457, 497], "ζ = 1/4*": [24, 24, 40, 86, 86, 117, 124, 129, 129, 192, 196, 204, 204, 224, 224, 225, 229, 253, 405, 405, 432, 432, 458, 495], "ζ = 1/2*": [45, 45, 76, 84, 84, 110, 115, 126, 126, 190, 203, 203, 209, 222, 224, 224, 228, 248, 408, 408, 429, 429, 461, 489], "ζ = 3/4*": [60, 60, 82, 82, 94, 102, 122, 122, 125, 177, 202, 202, 220, 221, 224, 224, 228, 242, 413, 413, 424, 424, 467, 482], "ζ = 1": [65, 65, 82, 82, 96, 96, 120, 120, 153, 153, 201, 201, 222, 222, 224, 224, 234, 234, 416, 416, 421, 421, 474, 474]}}, "density_of_states": {"bin_width_cm-1": 25, "percent_of_modes": [0, 1, 8, 13, 8, 5, 3, 7, 21, 9, 0, 0, 0, 0, 0, 0, 9, 9, 6, 2]}, "mean_frequency_cm-1": 226, "mean_frequency_by_element_cm-1": {"Zn": 161, "O": 413, "Se": 168}, "debye_temperature_of_the_mean_frequency_K": 433, "widest_gap_cm-1": 149, "branch_groups": [{"branches": 18, "range_cm-1": [0, 255], "kinetic_energy_percent": {"Zn": 64, "Se": 33}}, {"branches": 6, "range_cm-1": [404, 497], "kinetic_energy_percent": {"O": 92}}], "zero_point_energy_meV_per_atom": 42.0, "vibrational_free_energy_meV_per_atom": {"50 K": 42, "100 K": 38, "200 K": 22, "298 K": -3, "600 K": -123, "1000 K": -339}, "vibrational_entropy_J_per_K_mol_atoms": {"50 K": 3.0, "100 K": 9.4, "200 K": 20.8, "298 K": 29.2, "600 K": 45.5, "1000 K": 58.0}, "isochoric_heat_capacity_J_per_K_mol_atoms": {"50 K": 6.0, "100 K": 12.9, "200 K": 19.6, "298 K": 22.1, "600 K": 24.2, "1000 K": 24.7}, "isochoric_specific_heat_at_298_K_J_per_g_K": 0.391, "mean_on_site_force_constant_N_per_m": {"Zn": 124, "O": 168, "Se": 154}, "rms_displacement_along_one_axis_at_298_K_Å": {"Zn": 0.098, "O": 0.086, "Se": 0.089}, "rms_displacement_along_one_axis_at_0_K_Å": {"Zn": 0.046, "O": 0.055, "Se": 0.041}, "rms_displacement_by_axis_at_298_K_Å": {"Zn": {"c": 0.096, "perpendicular to c": 0.099}, "O": {"c": 0.084, "perpendicular to c": 0.086}, "Se": {"c": 0.09, "perpendicular to c": 0.088}}}, "ground_state": {"method": "r²SCAN", "program": "dft", "energy_above_hull_meV_per_atom": 102, "magnetic_order": "none"}, "notes_on_the_results": {"notes": ["The zone's boundary is listed only where a wave doubles the cell. The softest mode there has 56% of its kinetic energy on Zn and 42% on Se. Se moves furthest."]}, "run_times": {"this_property": ["r²SCAN single point, 9 runs (8 atoms, 6×6×6 k-mesh): 18 to 37 s each on 4 vCPUs (AMD EPYC), summing to 4.9 min.", "r²SCAN single point, 22 runs (16 atoms, 108 k-points): 17 to 31 s each on 16 vCPUs (AMD EPYC), summing to 8.2 min.", "r²SCAN DFPT permittivity and Born charges with their ground state (8 atoms, 200 k-points, 10×10×10 k-mesh for the density and further k-points of its own for the field's response): 41 s on 16 vCPUs (AMD EPYC).", "phonopy, phonon spectrum and thermal properties from given force constants (8 atoms): 3 s on 4 vCPUs (AMD EPYC).", "phonopy, phonon density of states from given force constants (8 atoms): 2 s on 4 vCPUs (AMD EPYC).", "phonopy, phonon dispersion from given force constants (8 atoms): 2 s on 4 vCPUs (AMD EPYC).", "Together these used 2.7 vCPU-hours."]}}